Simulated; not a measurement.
{"formula": "Ru3Al2Si3", "space_group": "P-1", "property": "point defect", "of": {"defect": "Dy on Ru's site", "site": ["Ru", "2i", 0.0399, 0.2886, 0.4217]}, "method": {"name": "HSE06 supercell at one k-point, with the atoms held where r²SCAN left them after a search in PBEsol, and corrected for its size, with the 4f electrons of Dy held in the core, as many as Dy³⁺ has", "program": "VASP 6.6.1, with our DFT code for the band gap and the permittivities, and pydefect 0.10.1 for the correction", "known_error": "This sort of defect wasn't checked systematically, but donors' levels deeper than 0.1 eV were 0.3 eV from measured ones on average, and anion vacancies' 0.5 eV; any level at which the 4f shell of Dy gains or loses an electron is missing, and so is any charge that needs one."}, "notes": ["Charges from +1 to −3 were calculated, in a supercell of 80 atoms whose images lie 10.5 Å apart. There, at one mean-value k-point, away from Γ, VASP relaxed 22 defect structures with PBEsol, and then, with r²SCAN, the best at each charge that the defect held. A relaxation stops, often at its first step in the second functional, once it is predicted to gain under 4 meV more in the first or 8 meV in the second, and that gain is counted. One that runs out of steps may have up to 50 meV left. The size correction (after Kumagai and Oba) uses a static permittivity of 35 to 43 by axis, from our DFT code's perturbation theory with r²SCAN. That functional gives this crystal a direct gap of only 0.19 eV, so the permittivity is a rough one, from a coarse k-mesh that avoids the points of high symmetry. Of three sites it is on the one that is lowest at a charge of +1, by 0.74 and 0.82 eV in PBEsol. Its other charges were started only there, and on another site its levels may differ.", "Each charge's spin was chosen at a k-point that splits degenerate levels, and in PBEsol unless another came close there, so a higher one may be the true one. Only the nearest neighbours are listed, so longer bonds may be left out.", "The remaining notes are on the crystal's structure and ground state.", "In an intermetallic compound, boride, carbide or silicide of a transition metal, the gap in r²SCAN can be too wide as well as too narrow."], "caution": "Some of these results are doubtful; see the notes after them.", "values": {"host_band_gap_eV": 0.6, "stable_charges": [1, 0, -1], "further_charges_may_be_stable": true, "transition_levels": [{"charges": "+1/0", "above_valence_band_eV": 0.2, "below_conduction_band_eV": 0.4}, {"charges": "0/-1", "above_valence_band_eV": 0.25, "below_conduction_band_eV": 0.35}]}, "structure": {"cell": {"a": 4.756, "b": 6.635, "c": 7.817, "alpha": 102.7, "beta": 106.35, "gamma": 100.59}, "sites": [["Ru", "2i", 0.0399, 0.2886, 0.4217], ["Ru", "2i", 0.1372, 0.32, 0.0571], ["Ru", "2i", 0.3683, 0.0269, 0.2343], ["Al", "2i", 0.048, 0.643, 0.2681], ["Al", "2i", 0.4219, 0.6749, 0.0592], ["Si", "2i", 0.1891, 0.9771, 0.8884], ["Si", "2i", 0.2657, 0.0253, 0.5227], ["Si", "2i", 0.4589, 0.5848, 0.6484]], "relaxed_in": "r²SCAN", "starting_structure": "a guess, made by putting other elements into another crystal's structure, and relaxing or resizing it with learned potentials"}, "ground_state": {"method": "r²SCAN", "program": "our DFT code", "energy_above_hull_meV_per_atom": 0, "magnetic_order": "none"}, "notes_on_the_results": {"notes": ["VASP then ran HSE06 on five of the defect's structures and on the perfect cell, with the atoms held. Those are the states that were stable in r²SCAN or might become so, and the hybrid hasn't tested any other charge. The valence-band top is the perfect cell's highest level, moved by r²SCAN's step from its k-point to the true top, and the gap of 0.6 eV is HSE06's by our DFT code.", "A charge of −2 or −3 isn't counted, since its last carriers may belong to the host, and stay near the defect only in so small a cell. But it may be a real state of the defect.", "As the Fermi level rises through the gap, the defect's charge seems to go from +1 to 0, then −1, then −2, then −3. (+1/0) lies 0.20 eV above the valence-band top and 0.40 eV below the conduction-band bottom. (0/−1) lies 0.25 eV above the valence-band top and 0.35 eV below the conduction-band bottom. (−1/−2) isn't settled, and came out 0.48 eV above the valence-band top and 0.12 eV below the conduction-band bottom. (−2/−3) isn't settled, and came out 0.56 eV above the valence-band top and 0.04 eV below the conduction-band bottom.", "Counting from the valence-band top, the study from r²SCAN's energies, in the same gap, has (+1/0) at 0.23 eV; (0/−1) at 0.30 eV.", "At a charge of +1, it has 6 Si at 2.59 to 2.81 Å, 4 Ru at 2.78 to 3.09 Å and 2 Al at 2.81 to 2.85 Å, where Ru had 6 Si at 2.38 to 2.63 Å, 2 Al at 2.53 to 2.87 Å and 3 Ru at 2.94 to 3.09 Å, and lies 0.4 Å off the site. At a charge of 0, with one unpaired electron, it has 6 Si at 2.59 to 2.78 Å, 4 Ru at 2.81 to 3.07 Å and 2 Al at 2.81 Å, where Ru had 6 Si at 2.38 to 2.63 Å, 2 Al at 2.53 to 2.87 Å and 4 Ru at 2.94 to 3.09 Å, and lies 0.3 Å off the site. At a charge of −1, it has 6 Si at 2.59 to 2.77 Å, 2 Al at 2.78 to 2.82 Å and 4 Ru at 2.83 to 3.05 Å, where Ru had 6 Si at 2.38 to 2.63 Å, 2 Al at 2.53 to 2.87 Å and 4 Ru at 2.94 to 3.09 Å, and lies 0.3 Å off the site. At a charge of −2, with one unpaired electron and 48% of the atoms' spin on three Ru and one Dy, it has 6 Si at 2.60 to 2.74 Å, 2 Al at 2.74 to 2.83 Å and 4 Ru at 2.86 to 3.04 Å, where Ru had 6 Si at 2.38 to 2.63 Å, 2 Al at 2.53 to 2.87 Å and 4 Ru at 2.94 to 3.09 Å. At a charge of −3, with two unpaired electrons and 51% of the atoms' spin on three Ru and one Dy, it has 6 Si at 2.58 to 2.74 Å, 2 Al at 2.75 to 2.82 Å and 4 Ru at 2.90 to 3.06 Å, where Ru had 6 Si at 2.38 to 2.63 Å, 2 Al at 2.53 to 2.87 Å and 4 Ru at 2.94 to 3.09 Å.", "The 4f electrons of Dy are held in the core, so any band edge, level or trapping that they would bring is left out. That near the conduction-band bottom, and at so high a charge, (−1/−2) and (−2/−3) may not lie in the gap at all, given the error of the correction for the cell's size.", "The charge 0 is stable by only 0.02 eV, which is within this method's error, so it may not be stable at all."]}, "run_times": {"this_property": ["Our DFT code, r²SCAN single point (16 atoms, 45 k-points): 10 s on 4 vCPUs (AMD EPYC).", "Our DFT code, HSE06 single point with band energies, 2 runs (16 atoms, 72 k-points): 4.1 min (bands at 5 k-points) and 4.9 min (bands at 7 k-points) on 16 vCPUs (AMD EPYC).", "Our DFT code, r²SCAN single point with band energies (16 atoms, 96 k-points, bands at 4 k-points): 7 s on 16 vCPUs (AMD EPYC).", "Our DFT code, r²SCAN DFPT permittivity and Born charges with their ground state (16 atoms, 45 k-points): 2.4 min on 16 vCPUs (AMD EPYC).", "Our DFT code, r²SCAN DFPT Γ-point phonons with their ground state (16 atoms, 45 k-points): 44 s on 16 vCPUs (AMD EPYC).", "pydefect, finite-size charge corrections, 31 runs: 2 to 3 s each on 4 vCPUs (AMD EPYC), summing to 86 s.", "Its runs, timed or not, include those on the perfect crystal, and the semilocal search for the defect's structures."]}}